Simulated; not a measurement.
{"formula": "Ca2Ir4InSn3", "space_group": "P-4m2", "property": "optical response and colour of a metal", "method": {"name": "r²SCAN", "program": "dft", "known_error": "In our tests on 21 metals, its reflectance near 633 nm missed the measured one by 4 percentage points in the median, but by 19 to 28 in copper, TiN and AuAl₂, and in an earlier test by 38 in VN."}, "notes": ["The spectrum is that of independent particles, without local fields or spin–orbit coupling. The free electrons' damping isn't calculated, but taken as 0.1 eV. The transitions between bands are smeared by 0.1 eV, and their lifetimes, which would smooth peaks and dips, are left out.", "A reflectance is a flat surface's at normal incidence, and the colour is that of its mirror reflection in daylight. They and ε are means over polarisations. The film is free-standing and has that mean ε, and the sunlight is AM1.5G. The sphere is far smaller than the wavelength, and a value for a range is a mean over photon energy.", "The lowest plasmon is taken as the first energy at which ε₁ rises through zero with an ε₂ under 2, or under 5 if that zero is sharp. The strongest peak of energy loss can lie far higher. Over 8 eV ε₁ often grazes zero, so the plasmon can be many eV wide, and another zero could have counted. Its energy hasn't been tested against measurement."], "structure": {"cell": {"a": 4.385, "c": 11.12}, "sites": [["Ca", "2g", 0, 0.5, 0.2413], ["Ir", "1a", 0, 0, 0], ["Ir", "1b", 0.5, 0.5, 0], ["Ir", "2g", 0, 0.5, 0.6378], ["In", "1c", 0.5, 0.5, 0.5], ["Sn", "1d", 0, 0, 0.5], ["Sn", "2g", 0, 0.5, 0.8708]], "relaxed_in": "r²SCAN", "starting_structure": "a calculated one from the Alexandria database"}, "values": {"unscreened_plasma_energy_of_free_electrons_eV": 3.62, "least_unscreened_plasma_energy_over_polarisations_eV": 2.82, "polarisation_of_plasmon_and_onset": "across c", "lowest_plasmon_eV": 13.44, "interband_onset_eV": null, "reflectance_percent": {"450 nm": 50, "550 nm": 57, "633 nm": 57, "650 nm": 58}, "permittivity_at_633_nm": {"ε1": -4.2, "ε2": 17}, "interband_ε2": {"0.5 eV": 74, "0.75 eV": 49, "1 eV": 33, "1.25 eV": 28, "1.5 eV": 23, "2 eV": 17, "3 eV": 8.4, "5 eV": 6.0}, "plasmonic_quality_−ε1/ε2_at_633_nm": 0.24, "colour_CIELAB": {"L*": 80, "a*": -2, "b*": 6, "C*": 6}, "sunlight_absorbed_by_an_opaque_piece_percent": 40, "daylight_through_a_10_nm_film_percent": 28, "width_of_hyperbolic_range_eV": 0.0, "absorption_of_a_small_sphere_in_water_um2_per_um3": {"400 to 700 nm": 22, "700 to 1350 nm": 5.2}, "mean_interband_ε2_from_800_to_2500_nm": 39}, "ground_state": {"method": "r²SCAN", "program": "dft", "energy_above_hull_meV_per_atom": 36, "magnetic_order": "none"}, "notes_on_the_results": {"notes": ["The free electrons' plasma energy is 3.62 eV (4.0 across c and 2.8 along c). The plasmon is given for light polarised across c, where the crystal conducts best. That polarisation's ε₁ first rises through zero at 1.08 eV, but with an ε₂ of 24 that is too damped to count as a plasmon. The lowest zero that is sharp, or has little loss, is the plasmon at 13.44 eV.", "For light polarised across c, the ε₂ of the transitions between bands is already over 1 at 0.3 eV, the lowest energy that is looked at, so no onset is given. A clear window, in which it stays under 1 just above the plasmon, is looked for only where the plasmon lies under 5 eV.", "At 633 nm, depending on the polarisation, it reflects 56% across c and 60% along c, a contrast of 4 points.", "The absorption of a small sphere of it in water has no strong, clear peak between 0.5 and 5 eV, but rises to 55 μm² per μm³ by 5 eV. The sphere's plasmon needs ε₁ near −3.5 and a small ε₂.", "From 3.72 eV to 4.39 eV, ε₁ is negative for one polarisation and positive for another, and that is the widest of several such stretches. But to count as hyperbolic it has to be larger in size than ε₂ in both, and no such range is 0.05 eV wide. Within that stretch it comes nearest at 4.12 eV, where ε is −0.76 + 6.3i across c and 1.6 + 6.1i along c."]}, "run_times": {"this_property": ["r²SCAN single point with independent-particle optics (10 atoms, 294 k-points, 147-point k-mesh for the optics, 167 bands, k·p interpolation between the k-points): 2.0 min on 4 vCPUs (AMD EPYC)."]}}